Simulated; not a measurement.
{"formula": "Nb3Au", "space_group": "Pm-3n", "property": "sound speeds, the Debye temperature, and rough estimates of the thermal conductivity", "method": {"name": "Christoffel's equation for sound, starting from the crystal as relaxed in BLYP", "program": "dft", "run_in": "BLYP", "by_quantity": ["Debye temperature, longitudinal speed of sound, transverse speed of sound: BLYP, from the elastic constants"], "in_general": "The elastic constants, from strained cells in the ground state's own method, give the speeds and the Debye temperature. Cahill's model gives the conductivity of a glass, and Slack's formula a rough one for the crystal, with no scattering calculated and the anharmonicity guessed from Poisson's ratio. In our test on 51 measured crystals, with r²SCAN's elastic constants, Slack's was typically off by a factor of 2.6, either way. The ground state's own program gives the stresses. Our own scripts fit the elastic constants to them, and apply the published formulas."}, "values": {"longitudinal_sound_speed_of_a_polycrystal_in_km/s": 4.61, "shear_sound_speed_of_a_polycrystal_in_km/s": 2.08, "Debye_mean_of_the_sound_speeds_in_km/s": 2.25, "highest_sound_speed_in_any_direction_in_km/s": 5.27, "lowest_sound_speed_in_any_direction_in_km/s": 1.57, "acoustic_impedance_of_a_polycrystal_in_MRayl": 48.6, "Debye_temperature_from_the_elastic_constants_in_K": 252, "least_lattice_thermal_conductivity_at_300_K_by_Cahill's_model_in_W/(m_K)": 0.64, "lattice_thermal_conductivity_at_300_K_by_Slack's_formula_in_W/(m_K)": null}, "structure": {"cell": {"a": 5.313}, "sites": [["Nb", "6c", 0.25, 0, 0.5], ["Au", "2a", 0, 0, 0]], "relaxed_in": "BLYP", "starting_structure": "a measured one from the Crystallography Open Database"}, "notes_on_the_results": {"notes": ["Sound, from the elastic constants by the DFT code's BLYP: in a polycrystal 4.61 km/s lengthwise and 2.08 in shear, from a bulk modulus of 164 GPa, a shear modulus of 45.5 GPa and a density of 10.53 g/cm³. Its acoustic impedance is 48.6 MRayl.", "The three waves' speeds in km/s are 5.27, 1.57 and 1.57 along a. Over all directions they range from 1.57 to 5.27.", "Debye temperature: 252 K, from a mean speed of 2.25 km/s, which is over the single crystal's directions and weights the slowest waves most.", "Cahill's model gives 0.64 W/(m K) at 300 K for the conductivity that its lattice would have as a glass, which is roughly the least that it could have.", "In BLYP it is a metal, whose electrons carry and scatter heat, so Slack's estimate is left out."]}, "run_times": {"this_calculation": ["BLYP relaxation in a fixed cell for the elastic constants, 2 runs (8 atoms, 13×13×13 k-mesh): 38 s (5 steps) and 44 s (4 steps) on 16 vCPUs."]}}